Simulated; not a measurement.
{"formula": "AgGeBO4", "space_group": "I-4", "property": "Seebeck coefficient against doping and temperature", "of": {"carriers": "electrons"}, "method": {"name": "Boltzmann equation at a constant relaxation time, on r²SCAN's bands with spin–orbit coupling", "program": "The DFT code and BoltzTraP2 26.3.1", "known_error": "In our only tests with gaps over 1 eV in r²SCAN, on three oxides and TiCoSb, whose gaps reach 2.2 eV, it fell short of all 14 measured coefficients, typically by a third."}, "notes": ["BoltzTraP2 interpolated the bands from 191 k-points that symmetry leaves distinct, and misses further points near the edges by about 1 meV.", "Each mass is that of one parabolic band with as many electrons and the same conductivity or Seebeck coefficient.", "The values without an axis are for grains of all orientations side by side.", "While one sign of carrier conducts, the coefficient depends on how the relaxation time changes with energy, and not on its length. The second set of values has scattering in proportion to the density of states, which in doped crystals missed measurements by more, nearly always falling short, and sometimes had the wrong sign.", "The highest power factor is sought among the dopings of 10¹⁷ to 10²¹ per cm³ that give the coefficient the carriers' own sign, and leave the Fermi level within 0.5 eV of the gap.", "Doping only moves the Fermi level in the static crystal's bands, which is crude at 10²¹ per cm³. Phonon drag and polarons are left out, and whether the crystal can be so doped or so heated isn't calculated.", "The remaining notes are on the crystal's structure and ground state.", "r²SCAN puts Cu's and Ag's filled d levels too high, so such a compound's gap is typically 0.8 to 1.5 eV too narrow, and can close."], "caution": "Some of these results are doubtful; see the notes after them.", "structure": {"cell": {"a": 4.872, "c": 7.034}, "sites": [["Ag", "2a", 0, 0, 0], ["Ge", "2b", 0, 0, 0.5], ["B", "2c", 0, 0.5, 0.25], ["O", "8g", 0.1214, 0.2767, 0.3646]], "relaxed_in": "r²SCAN", "starting_structure": "a calculated one from the Open Quantum Materials Database"}, "values": {"net_doping_per_cm3": [1e+18, 1e+19, 1e+20, 1e+21], "seebeck_coefficient_microvolt_per_K": {"300 K": [-378, -190, -57, null], "600 K": [-468, -274, -107, null], "900 K": [-522, -326, -147, null]}, "seebeck_coefficient_with_scattering_by_density_of_states_microvolt_per_K": {"300 K": [-328, -148, -35, null], "600 K": [-419, -226, -71, null], "900 K": [-471, -276, -104, null]}, "seebeck_coefficient_by_axis_microvolt_per_K": {"a": {"300 K": [-378, -190, -57, null], "600 K": [-468, -274, -107, null], "900 K": [-522, -326, -147, null]}, "c": {"300 K": [-378, -190, -57, null], "600 K": [-468, -274, -107, null], "900 K": [-522, -326, -146, null]}}, "conductivity_over_relaxation_time_1e18_per_ohm_m_s": {"300 K": [0.068, 0.67, 6.4, null], "600 K": [0.066, 0.65, 6.2, null], "900 K": [0.064, 0.63, 6.1, null]}, "conductivity_over_relaxation_time_by_axis_1e18_per_ohm_m_s": {"a": {"300 K": [0.069, 0.68, 6.5, null], "600 K": [0.067, 0.66, 6.3, null], "900 K": [0.065, 0.64, 6.2, null]}, "c": {"300 K": [0.066, 0.65, 6.2, null], "600 K": [0.064, 0.64, 6.1, null], "900 K": [0.062, 0.62, 5.9, null]}}, "fermi_level_above_the_conduction_band_bottom_eV": {"300 K": [-0.05, 0.02, 0.18, null], "600 K": [-0.15, -0.02, 0.17, null], "900 K": [-0.28, -0.09, 0.15, null]}, "conductivity_mass_in_electron_masses": {"300 K": [0.41, 0.42, 0.44, null], "600 K": [0.43, 0.43, 0.45, null], "900 K": [0.44, 0.44, 0.46, null]}, "seebeck_mass_in_electron_masses": {"300 K": [0.41, 0.41, 0.42, null], "600 K": [0.41, 0.41, 0.42, null], "900 K": [0.42, 0.42, 0.42, null]}, "highest_power_factor_over_relaxation_time_1e10_W_per_m_K2_s": {"300 K": 2.6, "600 K": 7.3, "900 K": 13}, "doping_at_that_power_factor_per_cm3": {"300 K": 2e+19, "600 K": 6e+19, "900 K": 1e+20}, "seebeck_coefficient_at_that_power_factor_microvolt_per_K": {"300 K": -135, "600 K": -135, "900 K": -134}, "gap_of_these_bands_eV": 2.2}, "ground_state": {"method": "r²SCAN", "program": "dft", "energy_above_hull_meV_per_atom": 47, "magnetic_order": "none"}, "notes_on_the_results": {"notes": ["The bands have a gap of 2.20 eV, against a gap of 2.27 eV without spin–orbit coupling.", "Within 0.3 eV of their bottom, the conduction bands have minima at Γ (one valley).", "A null Seebeck coefficient at one doping is where the Fermi level would lie over 0.5 eV beyond the gap, which wasn't calculated."]}, "run_times": {"this_property": ["r²SCAN+SOC single point with band energies, 2 runs (7 atoms, 5×5×5 k-mesh): 13 s (bands at 67 k-points) and 24 s (bands at 143 k-points) on 16 vCPUs (Intel Xeon).", "r²SCAN+SOC single point with band energies (7 atoms, 5×5×5 k-mesh, bands at 21 k-points): 23 s on 4 vCPUs (Intel Xeon).", "BoltzTraP2, band interpolation and Boltzmann transport (7 atoms, 10 bands, 191 irreducible k-points): 12 s on 4 vCPUs (AMD EPYC).", "BoltzTraP2, band interpolation and search for valleys (7 atoms, 10 bands, 191 irreducible k-points): 4 s on 4 vCPUs (AMD EPYC).", "Together these used 12 vCPU-minutes."]}}